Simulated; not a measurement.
{"formula": "Ba5Y8Ni4O21", "space_group": "I4/m", "property": "band gap", "method": {"name": "HSE06, without phonons or spin–orbit coupling", "program": "dft", "known_error": "In our tests on 44 magnetic insulators of 3d metals, HSE06 missed the measured gap, mostly an edge of absorption, by 0.7 eV on average, and was usually too wide."}, "notes": ["The least direct gap is taken within one spin.", "Excitations within a partly filled d shell can absorb light far below this gap.", "Coordinates of k are in the reciprocal axes of the conventional cell.", "The remaining notes are on the crystal's structure and ground state.", "r²SCAN+U can choose the wrong magnetic order, or give one to a crystal that really has none."], "caution": "The crystal's structure or ground state is in some doubt; see the notes after the results.", "structure": {"cell": {"a": 13.708, "c": 5.694}, "sites": [["Ba", "2a", 0, 0, 0], ["Ba", "8h", 0.1377, 0.4624, 0], ["Y", "8h", 0.1667, 0.7502, 0], ["Y", "8h", 0.3562, 0.5882, 0], ["Ni", "8h", 0.0406, 0.2454, 0], ["O", "2b", 0, 0, 0.5], ["O", "8h", 0.0367, 0.6308, 0], ["O", "16i", 0.0476, 0.8213, 0.2486], ["O", "16i", 0.1466, 0.2593, 0.2448]], "relaxed_in": "r²SCAN+U (U = 2.4 eV on Ni)", "starting_structure": "a guess, made by putting other elements into another crystal's structure, and relaxing or resizing it with learned potentials"}, "values": {"band_gap_eV": 3.38, "gap_type": "between opposite spins", "valence_top_at": "zone-boundary point k = (0.5, 0.5, 0)", "conduction_bottom_at": "zone-boundary point k = (1, 0, 0)", "least_direct_gap_eV": 3.44, "least_direct_gap_at": "zone-boundary point k = (1, 0, 0)", "sizes_of_the_largest_moments_within_atomic_spheres_μB": {"Ni": 1.63}}, "ground_state": {"method": "r²SCAN+U", "program": "dft", "energy_above_hull_meV_per_atom": 0, "band_gap_eV": 2.35, "magnetic_order": "ferrimagnetic", "kind_of_order_is_decided_in_this_method": false}, "notes_on_the_results": {"notes": ["The valence top is in the majority spin, and the conduction bottom in the other.", "The remaining notes are on the crystal's structure and ground state.", "The magnetic order is undecided, since the lowest states are too close to rank with confidence.", "The gap depends on the order: in r²SCAN+U and on the same k-points, another state, with opposed spins and no net moment, has a gap that is 0.32 eV wider."]}, "run_times": {"this_property": ["HSE06 single point (38 atoms, 24 k-points, spin-polarised): 92 s on 32 vCPUs (AMD EPYC)."]}}